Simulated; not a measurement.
{"formula": "K2CoCl4F2", "space_group": "C2/m", "property": "relaxed structure and formation energy", "method": {"name": "r²SCAN+U (U = 2.3 eV on Co)", "program": "dft", "known_error": "On oxides and halides with a U in our tests, it missed measured formation enthalpies by 0.03 eV per atom and volumes by 1% on average. Its competing phases and elements may have used any of our builds. Put on one zero, their energies agreed within 0.13 meV per atom in nine of ten, but about one magnetic run in fifty ended in another state."}, "notes": ["A learned potential took the relaxation's first steps, and DFT finished it. No distortion of lower symmetry was looked for, except any that an order of spins or orbitals brings, so the crystal may be unstable against one.", "The hull is built from a list of measured and predicted phases of these elements, in the same method. Most of those were relaxed by a learned potential and then loosely by DFT, which in a few left the potential's cell as it was.", "The energies of the metals with a U, and of O₂, F₂ and Cl₂, each have a shift that is fitted to measured formation enthalpies.", "In our tests on fluorides of Cr and Co, the method favoured the metal's higher valence by about 0.2 eV per metal atom, which bears on the energy above the hull.", "The formation energy is relative to bcc K, Co's fitted energy, Cl₂'s fitted energy and F₂'s fitted energy.", "Our list of phases has no other structure of this formula, so none was compared.", "Its gap is called direct or indirect in the zone of the magnetic cell, which is twice as large as the crystal's primitive cell and folds its bands.", "In our tests on five chlorides and bromides, the gap in r²SCAN with a U was up to 1.5 eV too narrow. We have tested no fluoride, whose gap may be several eV too narrow.", "r²SCAN+U can choose the wrong magnetic order, or give one to a crystal that really has none."], "caution": "Some of these results are doubtful; see the notes after them.", "structure": {"cell": {"a": 11.107, "b": 6.725, "c": 6.709, "beta": 126.46}, "sites": [["K", "4i", 0.249, 0, 0.7935], ["Co", "2a", 0, 0, 0], ["Cl", "8j", 0.0289, 0.238, 0.2619], ["F", "4i", 0.1965, 0, 0.1431]], "relaxed_in": "r²SCAN+U (U = 2.3 eV on Co)", "before_relaxation": {"source": "a calculated one from the Alexandria database", "space_group": "C2/m", "cell": {"a": 11.332, "b": 6.848, "c": 6.753, "beta": 125.63}, "sites": [["K", "4i", 0.2498, 0, 0.79], ["Co", "2a", 0, 0, 0], ["Cl", "8j", 0.0273, 0.235, 0.2592], ["F", "4i", 0.1931, 0, 0.14]]}}, "values": {"formation_energy_eV_per_atom": -1.69, "energy_above_hull_meV_per_atom": 123, "band_gap_eV": 0.83, "gap_is_direct": false, "least_direct_gap_eV": 0.84, "density_g_per_cm3": 2.61, "volume_Å3_per_atom": 22.39, "magnetic_order": "antiferromagnetic", "kind_of_order_is_decided_in_this_method": true, "net_moment_μB_per_formula_unit": 0.0, "dimensions_of_bonding": 3, "is_polar": false, "nearest_neighbours_Å": {"Co–F": 1.79, "Co–Cl": 2.25, "K–F": 2.73}, "neighbours": {"K": "3 F (1 at 2.73 and 2 at 3.40 Å) and 8 Cl (2 at 3.23, 4 at 3.30 and 2 at 3.32 Å) [1 more F at 4.04 Å]", "Co": "2 F at 1.79 Å (180° apart) and 4 Cl at 2.25 Å [CoF₂Cl₄ octahedron]", "Cl": "1 Co at 2.25 Å and 4 K (1 at 3.23, 2 at 3.30 and 1 at 3.32 Å)", "F": "1 Co at 1.79 Å and 3 K (1 at 2.73 and 2 at 3.40 Å)"}, "shortest_distances_of_other_pairs_Å": {"K–Co": 3.76}, "lowest_mixture_of_other_formulas": [{"formula": "KCl3", "space_group": "Pnma", "share_of_atoms": 0.444, "formation_energy_eV_per_atom": -1.182, "structure_is_from": "our own calculations"}, {"formula": "KCoF3", "space_group": "Pm-3m", "share_of_atoms": 0.278, "formation_energy_eV_per_atom": -2.694, "structure_is_from": "the Materials Project"}, {"formula": "K2CoCl4", "space_group": "P2_1/c", "share_of_atoms": 0.194, "formation_energy_eV_per_atom": -1.758, "structure_is_from": "the Materials Project"}, {"formula": "CoF2", "space_group": "P4_2/mnm", "share_of_atoms": 0.083, "formation_energy_eV_per_atom": -2.363, "structure_is_from": "the Materials Project"}], "energy_above_that_mixture_meV_per_atom": 123}, "notes_on_the_results": {"notes": ["Occupations of the d shells' natural orbitals, out of 1 for each spin, with U = 2.3 eV on Co: Co, majority 1.00 × 3, 0.70, 0.52 and minority 1.00 × 2, 0.43, 0.36, 0.15.", "The electrons with a U may settle in several states, and this is the lowest that a search found in this cell."]}, "run_times": {"relaxation_and_ground_state": ["The learned potential PET-OMat, first guess at the structure, which DFT may not use (9 atoms): 8 s on 4 vCPUs (AMD EPYC).", "r²SCAN+U single point, 18 runs (spin-polarised): from 14 s (9 atoms, 48 k-points) to 35 s (9 atoms, 128 k-points, light settings) on 4 vCPUs (Intel Xeon), summing to 7.0 min.", "r²SCAN+U single point, 12 runs (spin-polarised): from 8 s (18 atoms, 63 k-points, light settings) to 29 s (18 atoms, 96 k-points) on 16 vCPUs, summing to 3.2 min.", "r²SCAN+U search for the lowest filling of the orbitals, 3 runs (spin-polarised, light settings): from 42 s (18 atoms, 8 k-points) to 3.7 min (9 atoms, 16 k-points) on 4 vCPUs (Intel Xeon), summing to 6.0 min.", "r²SCAN+U relaxation, 3 runs (9 atoms, spin-polarised): from 17 s (192 k-points, 2 steps) to 31 s (192 k-points, 14 steps) on 16 vCPUs (Intel Xeon), summing to 66 s.", "r²SCAN+U single point (9 atoms, 105 k-points, light settings): 22 s on 4 vCPUs (Intel Xeon).", "r²SCAN+U single point with band energies, 3 runs (18 atoms, 96 k-points, spin-polarised): from 24 s (bands at 15 k-points) to 1.7 min (bands at 29 k-points) on 16 vCPUs, summing to 2.9 min.", "Together these used 2.8 vCPU-hours."]}}